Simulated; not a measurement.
{"material": "amorphous SiO₂/largely crystalline HfO₂ with an oxide layer of Ba, at 10.9×10¹⁴ cations/cm²", "family": "thinner and thicker dipole layers between amorphous silica and largely crystalline hafnia", "design": {"dopant": "Ba", "codopant": null, "share": 50, "cations": 12}, "added_cations_1e14_per_cm2": {"Ba": 10.88}, "method": "Learned potentials made this structure. NEP89 quenched the two films, and PET-MAD relaxed them, and then, with every mass set to 25 u, melted the middle of the stack at 5000 K, held it at 3200 K for 4.5 ps, cooled it to 1400 K in 9 ps and then to 100 K, and relaxed it. r²SCAN at 500 eV (PAW, Γ point, dipole correction) then relaxed it for up to 12 steps, towards 0.12 eV/Å. Atoms tagged 0 stayed where the potentials put them, and those tagged 2 moved as one body. The undoped stacks' and crystalline oxides' values were calculated beforehand in the DFT code, with the same PAW files. A threshold shift is the vacuum step of a blank, which is the same stack with a layer of HfO₂, less this stack's. The blank's layer has as many cations as this one. What HSE06 adds to the blank is taken from a blank with eight. No cell was tested for whether bonds still join the silica to the hafnia.", "check_against_measurements": "At this dose the method failed its check. With La, Al and Y, mean shifts from the blank were 0.37 V off, where predicting no shift gives 0.29, though the three came out in the measured order. From the stack with no layer, which wasn't the check's zero, they were 0.20 V off. The measured values were interpolated or scaled from other doses, and the other elements and quantities are unchecked at this one. No measured shift was compared for Ba.", "limits": "There is no silicon channel, gate metal or fixed charge, and the layer was put at the interface by hand. The potentials have no explicit long-range electrostatics. PET-MAD's energies favour large dipoles more than r²SCAN's do, so it probably exaggerates differences between layers. The slab's free faces can set its gap. The melt's height is fixed by an assumed volume for each oxide, which the added thickness mostly repeats.", "note": "This is one small glass. Its step scatters from glass to glass by 0.6 to 1.2 V, depending on the layer, so only the mean of many is a prediction. A state's shares are as the DFT code divides it among the atoms, and another division would give other shares.", "zero_of_the_shifts": "The blank only adds HfO₂ to HfO₂, which should shift nothing, yet its vacuum step lies 0.41 ± 0.05 V from that of the stack with no layer, for an unknown cause. So the zero of these shifts is unsure by about that much, and those from the blank were mostly more negative than the measured ones.", "threshold_shift_of_all_cells_V": {"mean": -1.905, "standard_error": 0.092, "cells": 128, "mean_from_the_stack_with_no_layer": -1.495}, "r2SCAN": {"vacuum_step_hafnia_less_silica_eV": -1.413, "slab_gap_eV": 3.694, "highest_filled_state_shares": {"O": 0.87, "Si": 0.0, "Hf": 0.01, "Ba": 0.12}, "lowest_empty_state_shares": {"O": 0.4, "Si": 0.0, "Hf": 0.6, "Ba": 0.0}, "threshold_shift_V": -0.838, "largest_force_left_eV_per_angstrom": 0.097, "dopants": {"Ba": {"effective_coordination_number": 5.73, "oxygen_bond_angstrom": 2.715, "share_of_its_oxygens_on_Si": 0.5, "share_of_its_oxygens_on_Hf": 0.5}}, "Si_O_Si_bridges": 42, "oxygens_on_one_Si": 12, "O_O_bonds": 0}, "structure_from_the_learned_potentials": {"cell_angstrom": [10.5, 10.5, 31.0], "elements": "O O O O O Si Si Si Si O Si Si O O O O O O O O Si Si O O Si Si O O O O Si O O Si Si O O Si O O Si Si Si Si O Si O O O O O O Si Si O O O Si O O O O O Si O O O O O Si O O Hf O Hf Hf Hf Hf O O O O O O O O O O O Hf O O O O O O O O O O O O O O Hf Hf Hf O O O O O Hf Hf Hf O O O O O Hf Hf Hf Hf Hf Hf O Hf O Hf Hf O O O O O Hf Hf O O Hf O O O O Ba O O O O Ba O O Ba Ba Ba O O Ba O O Ba Ba Ba O Ba Ba Ba", "tags": "011010011110010011100101011000111100001111111011100001110000000000111001221111211121211221222121121212211212212121211212122122221122111121222112111111111111111111111111", "positions_angstrom": [[1.5, 6.109, 8.495], [4.468, 9.395, 13.324], [0.489, 0.182, 12.051], [9.453, 1.032, 5.168], [10.08, 8.241, 12.644], [4.208, 8.184, 6.173], [9.647, 2.476, 5.963], [10.449, 7.03, 11.598], [0.206, 9.602, 13.339], [6.834, 1.282, 9.876], [7.181, 5.023, 9.347], [3.072, 6.487, 8.361], [7.533, 4.379, 7.864], [9.245, 5.927, 11.766], [8.498, 3.562, 5.549], [2.8, 2.696, 7.487], [1.98, 1.236, 9.783], [2.712, 9.458, 11.148], [5.8, 7.372, 11.225], [9.347, 2.106, 7.526], [7.524, 4.675, 6.278], [9.424, 4.59, 10.809], [7.769, 8.031, 7.606], [2.922, 1.011, 12.346], [6.704, 9.218, 7.636], [0.007, 6.592, 8.807], [7.601, 6.618, 9.568], [3.265, 4.152, 5.402], [8.193, 6.123, 5.893], [9.105, 8.671, 5.366], [1.866, 0.38, 11.195], [5.138, 0.119, 11.139], [9.209, 0.516, 9.679], [5.218, 1.33, 10.007], [9.963, 10.041, 5.679], [0.976, 9.902, 5.16], [5.645, 8.907, 6.451], [2.952, 1.328, 8.351], [7.713, 9.167, 10.77], [0.399, 5.895, 17.374], [4.863, 6.052, 10.844], [3.925, 10.17, 12.062], [7.928, 0.378, 10.7], [1.07, 4.552, 16.608], [9.925, 5.154, 9.324], [2.338, 2.895, 5.93], [8.052, 0.784, 12.22], [3.594, 6.541, 9.904], [5.637, 5.078, 9.794], [3.351, 7.867, 7.526], [0.69, 3.065, 5.798], [9.98, 10.101, 7.301], [4.397, 5.188, 6.041], [6.83, 7.973, 10.098], [5.941, 8.785, 9.008], [4.338, 5.402, 12.194], [5.934, 4.643, 5.838], [2.359, 10.478, 5.775], [3.961, 5.355, 7.609], [3.424, 9.337, 5.353], [2.252, 0.192, 7.407], [2.692, 1.472, 5.18], [4.458, 0.77, 8.615], [8.807, 7.499, 6.5], [10.143, 7.243, 7.363], [4.354, 6.725, 5.426], [10.391, 7.626, 10.05], [7.918, 4.093, 10.456], [4.43, 2.629, 10.376], [9.003, 0.622, 8.083], [7.481, 0.161, 7.653], [1.524, 9.239, 14.184], [4.003, 4.967, 25.412], [5.153, 3.216, 25.836], [7.83, 8.635, 21.63], [0.513, 1.539, 18.404], [2.868, 8.462, 21.736], [5.91, 7.835, 16.807], [10.402, 3.225, 25.84], [1.42, 10.157, 22.172], [2.349, 1.612, 19.66], [1.613, 3.382, 22.191], [2.71, 3.223, 25.787], [1.763, 6.806, 22.169], [5.473, 4.967, 24.022], [9.118, 3.706, 21.526], [2.008, 8.941, 19.902], [5.472, 8.468, 24.02], [10.399, 10.224, 25.835], [3.398, 10.393, 19.044], [7.957, 10.223, 25.786], [7.999, 8.472, 23.828], [5.474, 1.47, 24.017], [4.525, 7.446, 15.546], [2.708, 10.22, 25.783], [7.403, 1.444, 20.298], [2.69, 5.053, 20.034], [2.752, 1.475, 23.828], [9.121, 10.223, 21.855], [2.75, 8.474, 23.823], [0.091, 4.033, 15.441], [5.15, 10.219, 25.833], [5.147, 6.717, 25.835], [1.241, 3.387, 17.806], [7.392, 4.739, 21.687], [1.338, 10.225, 24.31], [2.204, 1.551, 21.615], [8.001, 4.971, 23.831], [10.398, 6.721, 25.836], [4.989, 1.153, 19.261], [7.956, 6.726, 25.786], [5.343, 4.941, 21.085], [6.591, 3.219, 24.31], [0.063, 9.656, 20.514], [1.341, 3.226, 24.312], [3.818, 10.454, 21.247], [6.975, 6.769, 22.158], [8.002, 1.474, 23.829], [6.497, 10.206, 22.204], [7.96, 3.223, 25.787], [5.909, 6.687, 20.018], [4.0, 8.468, 25.409], [9.251, 8.472, 25.414], [8.709, 1.738, 21.688], [6.587, 6.719, 24.311], [9.254, 4.971, 25.415], [2.706, 6.724, 25.779], [4.006, 1.469, 25.411], [9.581, 7.952, 20.79], [3.421, 4.643, 21.743], [6.589, 10.22, 24.31], [0.222, 8.474, 24.024], [4.275, 7.449, 20.91], [6.688, 2.904, 22.228], [9.597, 10.171, 14.349], [0.026, 1.418, 20.551], [9.254, 1.474, 25.415], [5.544, 1.258, 21.221], [0.224, 1.478, 24.024], [2.752, 4.969, 23.826], [1.336, 6.723, 24.307], [9.348, 2.038, 17.562], [6.042, 3.204, 16.686], [0.222, 4.973, 24.022], [4.389, 9.216, 17.772], [2.853, 7.086, 13.595], [7.66, 5.458, 19.866], [2.083, 0.415, 17.52], [7.061, 9.353, 16.181], [1.318, 6.284, 11.855], [9.666, 2.361, 13.652], [5.244, 6.368, 18.206], [10.162, 10.037, 18.625], [2.372, 4.001, 10.762], [0.169, 5.474, 20.486], [7.196, 9.15, 13.465], [4.012, 2.671, 21.56], [7.265, 6.536, 16.162], [5.226, 4.84, 15.114], [10.356, 3.49, 11.462], [6.896, 8.412, 19.876], [2.727, 6.977, 18.051], [9.534, 8.522, 16.557], [7.097, 0.945, 17.722], [2.635, 4.95, 16.206], [8.321, 4.482, 17.386], [3.939, 3.462, 18.363], [3.426, 10.365, 15.452]]}, "structure_after_r2SCAN": {"cell_angstrom": [10.5, 10.5, 31.0], "elements": "O O O O O Si Si Si Si O Si Si O O O O O O O O Si Si O O Si Si O O O O Si O O Si Si O O Si O O Si Si Si Si O Si O O O O O O Si Si O O O Si O O O O O Si O O O O O Si O O Hf O Hf Hf Hf Hf O O O O O O O O O O O Hf O O O O O O O O O O O O O O Hf Hf Hf O O O O O Hf Hf Hf O O O O O Hf Hf Hf Hf Hf Hf O Hf O Hf Hf O O O O O Hf Hf O O Hf O O O O Ba O O O O Ba O O Ba Ba Ba O O Ba O O Ba Ba Ba O Ba Ba Ba", "tags": "011010011110010011100101011000111100001111111011100001110000000000111001221111211121211221222121121212211212212121211212122122221122111121222112111111111111111111111111", "positions_angstrom": [[1.5, 6.109, 8.495], [4.371, 9.082, 13.057], [0.507, 0.178, 11.991], [9.453, 1.032, 5.168], [10.105, 8.248, 12.618], [4.208, 8.184, 6.173], [9.647, 2.476, 5.963], [10.429, 7.046, 11.556], [0.236, 9.622, 13.283], [6.835, 1.306, 9.872], [7.177, 5.016, 9.349], [3.072, 6.487, 8.361], [7.533, 4.379, 7.864], [9.213, 5.959, 11.765], [8.498, 3.562, 5.549], [2.8, 2.696, 7.487], [1.964, 1.295, 9.753], [2.661, 9.439, 10.863], [5.851, 7.348, 11.204], [9.347, 2.106, 7.526], [7.524, 4.675, 6.278], [9.419, 4.596, 10.84], [7.769, 8.031, 7.606], [2.971, 0.834, 12.282], [6.704, 9.218, 7.636], [0.006, 6.591, 8.807], [7.615, 6.606, 9.536], [3.265, 4.152, 5.402], [8.193, 6.123, 5.893], [9.105, 8.671, 5.366], [1.861, 0.361, 11.111], [5.158, 0.044, 11.068], [9.222, 0.542, 9.674], [5.22, 1.319, 10.007], [9.963, 10.041, 5.679], [0.976, 9.902, 5.16], [5.645, 8.907, 6.451], [2.952, 1.328, 8.351], [7.739, 9.181, 10.7], [0.466, 6.305, 17.143], [4.862, 6.071, 10.834], [3.9, 9.96, 11.848], [7.936, 0.398, 10.684], [1.086, 4.94, 16.376], [9.951, 5.152, 9.36], [2.338, 2.895, 5.93], [8.044, 0.796, 12.206], [3.607, 6.56, 9.893], [5.632, 5.071, 9.8], [3.351, 7.867, 7.526], [0.69, 3.065, 5.798], [9.98, 10.101, 7.301], [4.397, 5.188, 6.041], [6.856, 7.967, 10.065], [5.932, 8.762, 8.993], [4.319, 5.43, 12.182], [5.934, 4.643, 5.838], [2.359, 10.478, 5.775], [3.961, 5.355, 7.609], [3.424, 9.337, 5.353], [2.252, 0.192, 7.407], [2.692, 1.472, 5.18], [4.458, 0.77, 8.615], [8.807, 7.499, 6.5], [10.143, 7.243, 7.363], [4.354, 6.725, 5.426], [10.348, 7.652, 10.019], [7.918, 4.101, 10.466], [4.422, 2.603, 10.415], [9.003, 0.622, 8.083], [7.481, 0.161, 7.653], [1.537, 9.239, 14.148], [4.193, 5.317, 25.02], [5.343, 3.566, 25.445], [8.007, 8.98, 21.23], [0.636, 1.822, 17.958], [3.033, 8.807, 21.351], [5.995, 8.098, 16.567], [10.593, 3.576, 25.449], [1.594, 10.517, 21.782], [2.477, 1.958, 19.273], [1.793, 3.737, 21.796], [2.901, 3.574, 25.396], [1.952, 7.137, 21.77], [5.664, 5.318, 23.631], [9.287, 4.029, 21.15], [2.172, 9.285, 19.522], [5.662, 8.819, 23.629], [10.59, 10.575, 25.444], [3.546, 10.756, 18.663], [8.148, 10.574, 25.395], [8.19, 8.823, 23.437], [5.664, 1.821, 23.626], [4.636, 7.621, 15.329], [2.898, 10.571, 25.392], [7.572, 1.804, 19.858], [2.891, 5.378, 19.63], [2.942, 1.826, 23.437], [9.283, 10.56, 21.474], [2.94, 8.825, 23.432], [0.095, 4.487, 15.198], [5.34, 10.57, 25.442], [5.338, 7.068, 25.444], [1.201, 3.798, 17.591], [7.577, 5.069, 21.315], [1.528, 10.576, 23.919], [2.39, 1.913, 21.22], [8.191, 5.322, 23.44], [10.589, 7.072, 25.445], [5.137, 1.506, 18.836], [8.146, 7.076, 25.395], [5.525, 5.275, 20.753], [6.782, 3.57, 23.919], [0.235, 10.006, 20.145], [1.532, 3.576, 23.921], [3.996, 10.809, 20.847], [7.156, 7.123, 21.77], [8.193, 1.825, 23.438], [6.688, 10.581, 21.798], [8.15, 3.573, 25.396], [6.079, 7.008, 19.698], [4.191, 8.819, 25.018], [9.441, 8.823, 25.023], [8.854, 2.065, 21.288], [6.778, 7.07, 23.92], [9.444, 5.322, 25.024], [2.897, 7.075, 25.388], [4.196, 1.82, 25.02], [9.752, 8.295, 20.398], [3.592, 4.994, 21.349], [6.779, 10.571, 23.919], [0.412, 8.825, 23.633], [4.454, 7.798, 20.566], [6.871, 3.223, 21.825], [9.627, 10.218, 14.27], [0.125, 1.75, 20.116], [9.445, 1.825, 25.024], [5.713, 1.614, 20.794], [0.414, 1.828, 23.633], [2.942, 5.32, 23.435], [1.527, 7.074, 23.916], [9.578, 2.198, 16.854], [6.276, 3.53, 16.237], [0.412, 5.324, 23.631], [4.484, 9.466, 17.473], [2.635, 6.914, 13.725], [7.842, 5.791, 19.502], [2.295, 0.841, 17.095], [6.986, 9.678, 15.873], [1.299, 6.283, 11.753], [9.637, 2.361, 13.791], [5.388, 6.606, 17.924], [10.342, 10.347, 18.25], [2.322, 4.018, 10.702], [0.343, 5.756, 20.055], [7.209, 9.107, 13.355], [4.188, 3.015, 21.15], [7.432, 6.891, 15.83], [5.687, 5.216, 14.566], [10.341, 3.512, 11.53], [7.069, 8.736, 19.464], [2.871, 7.308, 17.752], [9.595, 8.65, 16.402], [7.259, 1.241, 17.309], [2.648, 5.272, 15.948], [8.438, 4.753, 17.063], [4.046, 3.798, 17.866], [3.595, 10.461, 15.07]]}, "run_times": ["melt and quench of 2 cells with the learned potential PET-MAD, 64 runs (168 atoms): 2,013 to 5,289 s each on 4 vCPUs (AMD EPYC, Intel Xeon).", "r²SCAN relaxation, 127 runs (168 atoms): 137 to 1,746 s each on 16 vCPUs (AMD EPYC, Intel Xeon).", "HSE06 single point, 4 runs (168 atoms): 495 to 1,125 s each on 16 vCPUs (AMD EPYC, Intel Xeon).", "r²SCAN relaxation (168 atoms): 643 s on 16 vCPUs (AMD EPYC)."]}